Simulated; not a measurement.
{"formula": "Ba3Au2Ge2", "space_group": "Immm", "property": "Bader charges", "method": {"name": "r²SCAN, with Bader's analysis of the density", "program": "our DFT code", "known_error": "In our tests on over 100 crystals, our DFT code's and VASP's mean charges of an element differed by 0.01 e in the median, and by about 0.3 e at most, in perchlorates, where our DFT code's match a calculation with all the electrons."}, "notes": ["A Bader charge is not an oxidation state: in a salt it's usually smaller, and in an alloy it also counts how the atoms share the space.", "Our own script averages the atoms' charges, and gives any maximum of the density on a bond between two like atoms of a non-metal or metalloid to those atoms.", "Electrons between the atoms, as in an electride, count as an atom's unless the density has a maximum there.", "The values leave out spin–orbit coupling."], "structure": {"cell": {"a": 4.582, "b": 4.696, "c": 20.677}, "sites": [["Ba", "2a", 0, 0, 0], ["Ba", "4j", 0.5, 0, 0.3202], ["Au", "4j", 0.5, 0, 0.1408], ["Ge", "4i", 0, 0, 0.4424]], "relaxed_in": "r²SCAN", "starting_structure": "a calculated one from the Alexandria database"}, "values": {"mean_charges_e": {"Ba": 1.26, "Au": -1.2, "Ge": -0.69}, "mean_basin_volumes_Å3": {"Ba": 29.6, "Au": 38.6, "Ge": 28.2}}, "ground_state": {"method": "r²SCAN", "program": "our DFT code", "energy_above_hull_meV_per_atom": 83, "magnetic_order": "none"}, "run_times": {"this_property": ["Our DFT code, r²SCAN single point with Bader charges (7 atoms, 432 k-points): 45 s on 4 vCPUs (Intel Xeon)."]}}